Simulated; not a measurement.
{"formula": "Ru2MnGa", "space_group": "Fm-3m", "property": "relaxed structure and ground state", "method": {"name": "r²SCAN", "program": "ABINIT 10.8.3", "in_general": "The crystal is relaxed with density functional theory in ABINIT, a plane-wave PAW code, using r²SCAN, a meta-GGA functional, with spin. DFT starts from a learned potential's guess (PET-MAD or PET-OMat) where that lies near the starting structure, and from the starting structure too where the guess goes far. A few collinear magnetic orders are tried wherever a moment survives, and the relaxation keeps the starting symmetry unless such an order lowers it. All this is at 0 K, for perfectly ordered crystals, without zero-point energy, spin–orbit coupling, a Hubbard U or long-range dispersion forces. ABINIT's PAW files are the JTH set, which was made with PBE.", "caveats": ["In our tests r²SCAN made most magnetic metals' net moments too large, a few by over half. A weak moment can be several times too large, and even a large one may not be real."]}, "notes": ["In our tests r²SCAN made most magnetic metals' net moments too large, a few by over half. A weak moment can be several times too large, and even a large one may not be real."], "structure": {"cell": {"a": 5.969}, "sites": [["Ru", "8c", 0.25, 0.25, 0.25], ["Mn", "4a", 0, 0, 0], ["Ga", "4b", 0.5, 0.5, 0.5]], "relaxed_in": "r²SCAN", "starting_structure": "a calculated one from the Materials Cloud three-dimensional crystals database, as copied in the data set Massive Atomic Diversity", "before_relaxation": {"space_group": "Fm-3m", "cell": {"a": 5.913}, "sites": [["Ru", "8c", 0.25, 0.25, 0.25], ["Mn", "4a", 0, 0, 0], ["Ga", "4b", 0.5, 0.5, 0.5]]}}, "values": {"volume_Å3_per_atom": 13.29, "density_g_per_cm3": 10.21, "formation_energy_eV_per_atom": -0.335, "band_gap_eV": 0.0, "magnetic_order": "antiferromagnetic", "net_spin_moment_μB_per_formula_unit": 0.0, "largest_atomic_spin_moment_μB": 3.05}, "notes_on_the_results": {"notes": ["Relaxed Ru₂MnGa: space group Fm-3m, 4 atoms in the primitive cell, 13.29 Å³ per atom, 10.21 g/cm³", "Neighbours: Ru has 4 Mn at 2.58 Å, 4 Ga at 2.58 Å and 6 Ru at 2.98 Å. Mn has 8 Ru at 2.58 Å and 6 Ga at 2.98 Å. Ga has 8 Ru at 2.58 Å and 6 Mn at 2.98 Å.", "Formation energy: −0.335 eV per atom, from hcp Ru (space group P6_3/mmc), antiferromagnetic δ-Mn (space group Im-3m, lower in r²SCAN than its usual form) and α-Ga (space group Cmce).", "Magnetism: antiferromagnetic, with no net moment. Spins are opposed in half of the Mn–Mn pairs at 4.22 Å and in all at 5.97 Å. The spins form alternating (111) layers, 3.4 Å apart. The moments within atomic spheres, whose radii are about 0.4 of each atom's shortest bond and so grow with it, are Ru ±0.06, Mn ±3.05 μB.", "This is the lowest state found from five collinear starts. On the structure relaxed from parallel spins, rougher runs with fewer k-points give the states these energies in meV per Mn, by the share of Mn–Mn pairs that are opposed: this order (half at 4.22 Å), −44; 2/3 at 4.22 Å, −22; parallel, 0. With each relaxed and with the full k-points, this state lies 49 meV per Mn below parallel spins.", "Band gap (r²SCAN): none, so it is a metal. The density of states at the Fermi level, averaged over about 0.1 eV, is 0.44 per eV per atom."]}, "run_times": {"this_calculation": ["ABINIT, r²SCAN single point, 9 runs (spin-polarised): from 99 s (4 atoms, 5×5×5 k-mesh, light settings) to 63 min (8 atoms, 216 k-points, light settings) on 16 vCPUs, summing to 2.6 h.", "The learned potential PET-OMat, finite-difference Hessian to precondition DFT's relaxation, 3 runs: from 11 s (4 atoms) to 14 s (8 atoms) on 4 vCPUs (AMD EPYC), summing to 37 s.", "ABINIT, r²SCAN relaxation, 3 runs (spin-polarised, 2 steps): from 3.6 min (4 atoms, 7×7×7 k-mesh) to 15 min (8 atoms, 196 k-points) on 16 vCPUs, summing to 27 min.", "ABINIT, r²SCAN single point with band energies (8 atoms, 500 k-points, bands at 150 k-points, spin-polarised): 25 min on 16 vCPUs (AMD EPYC).", "Together these used 56 vCPU-hours."]}}